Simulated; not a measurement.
{"material": "amorphous Ni₄₀Pd₄₀P₂₀", "nominal_atomic_percent": {"Ni": 40.0, "P": 20.0, "Pd": 40.0}, "how_its_cells_were_made": "The learned potential PET-MAD-S 1.6 cooled 6 melts of about 100 atoms (starting temperature 1600 to 1800 K) at 17 to 19 K/ps, with its pressure corrected to DFT's, to 45% of their starting temperature, and then to 300 K in a few ps. VASP, in r²SCAN at one k-point, without spin, then relaxed each glass's atoms and volume at 0 K. So fast a quench leaves more disorder than a real glass has, and the composition may really crystallise or unmix.", "cells": 6, "density": {"method": "The volume that VASP's r²SCAN gave after the learned potential's quench.", "known_error": "Against 31 measured amorphous metals it was 3% high on average, and its root-mean-square error in a change was 9%.", "g_per_cm3": 9.31}, "resistivity": {"method": "Calculated by the Kubo–Greenwood formula, in r²SCAN without spin, by our plane-wave PAW DFT code, at 500 eV on a shifted 3×3×3 mesh. The formula's delta function is broadened to a half-width of 0.1 eV at 1/e of its height. The cells' conductivities are averaged over the axes and then over the cells. The structure is VASP's relaxed one, with no thermal motion, so the temperature enters only by the Fermi function. Spin–orbit coupling, localisation beyond the cell, and a real sample's impurities, voids and surfaces are left out.", "known_error": "It narrowly missed our bar on 93 measured amorphous metals with under 40% of Mn, Fe and Co. It was about 10% low on average, and the root-mean-square error of the logarithm was 26% (32% among films), against 53% for one constant. By a split made afterwards, the 71 that are based on transition metals give 21% against 28%, with 83% of clearly different pairs in the right order, where our bar is 85%. All ten that measure over 300 µΩ cm came out at 0.4 to 0.7 of that. Only one of the 93 held nitrogen, and none was a boride or phosphide of an early transition metal.", "numerical_tests": "In tests on other cells, a 4×4×4 mesh moved seven resistivities by −2 to +7%. In PBEsol, 200 atoms moved three glasses' by about 1%, and raised a better conductor's by 19%. Our own sum on VASP's matrix elements agreed within 3% in three cells, in r²SCAN and PBEsol.", "cautions": ["Some of these results are doubtful; see the notes after them."], "at_300_k_microohm_cm": 125.0, "its_standard_error_over_the_cells": 0.8, "by_cell_microohm_cm": {"1": 126.0, "2": 124.0, "3": 128.0, "4": 125.0, "5": 122.0, "6": 125.0}, "at_other_broadenings_microohm_cm": {"0.05 eV": 128.0, "0.2 eV": 128.0, "0.4 eV": 138.0}, "notes_on_the_results": {"cautions": ["In cells 3, 4, 5 and 6, the program found no broadening at which the conductivity is level at 300 K.", "Among the checked alloys that were calculated at 100 to 200 µΩ cm, one constant did as well as this method (22%), so a small difference from another such alloy may not be real."]}}, "thermal_conductivity": {"method": "The electrons' part is from the same Kubo–Greenwood sums, in r²SCAN without spin, by our plane-wave PAW DFT code. The vibrations' part is by the harmonic theory of Allen and Feldman, in r²SCAN without spin, by our plane-wave PAW DFT code. That relaxed the atoms of cells 1 and 2 again, and found the force constants by perturbation theory, at 500 eV and Γ with the levels smeared by 0.2 eV. They were interpolated to 4×4×4 wavevectors, and the theory's delta function was given a standard deviation of 0.55 meV. The structure is frozen at every temperature. Anharmonicity and the long free paths of sound waves are left out.", "known_error": "It failed our check on 17 totals from laboratories, with a root-mean-square error of the logarithm of 44%, against 42% for a guess from one resistivity for all. Without one paper's three Fe–Sn films, whose values are indirect, those are 27 and 39%. By a split made afterwards, the seven non-magnetic ones, all bulk glasses of Zr or Pd, give 9 and 15%, but are too few to judge by. The electrons' part has the resistivity's error. In five non-magnetic glasses the vibrations' part was 0.4 to 0.8 of what the measured total leaves after the Wiedemann–Franz law. Only room temperature was compared.", "cautions": ["Some of these results are doubtful; see the notes after them."], "total_at_300_k_w_per_m_k": 6.55, "electrons_part_at_300_k_w_per_m_k": 5.89, "their_lorenz_number_v2_per_k2": 2.45e-08, "vibrations_part_at_300_k_w_per_m_k": 0.66, "total_by_temperature_w_per_m_k": {"100 K": 2.48, "150 K": 3.54, "200 K": 4.55, "250 K": 5.55, "300 K": 6.55, "400 K": 8.54, "500 K": 10.5, "600 K": 12.5}, "notes_on_the_results": {"cautions": ["In cell 2, some interpolated modes away from Γ are imaginary, and are left out."]}}, "thermopower": {"method": "The same Kubo–Greenwood sums, in r²SCAN without spin, by our plane-wave PAW DFT code.", "known_error": "It isn't converged in the mesh or the broadening, and halving or doubling that flipped its sign in about a third of 270 alloys. In three papers' nine glasses, eight of them based on Ca or Ga, its sign was right, and its root-mean-square error was 4 µV/K, against 6 for guessing zero. It didn't follow their changes with composition.", "at_300_k_microvolt_per_k": 1.4, "its_standard_error_over_the_cells": 1.0, "at_other_broadenings_microvolt_per_k": {"0.05 eV": 0.7, "0.2 eV": 0.9}}, "density_of_states": {"method": "Our sums over the same levels, in r²SCAN without spin, by our plane-wave PAW DFT code, each broadened by exp(−x²/s²) with s = 0.15 eV, and counting both spins.", "known_error": "It wasn't checked against measurements. A measured Sommerfeld coefficient is larger than the bare one, by the electrons' coupling to vibrations and spins.", "at_the_fermi_level_per_ev_and_atom": 0.61, "bare_sommerfeld_coefficient_mj_per_k2_and_mole_of_atoms": 1.4, "by_depth_below_the_fermi_level_per_ev_and_atom": {"0.5 eV": 1.43, "1 eV": 1.95, "1.5 eV": 1.84, "2 eV": 1.71, "2.5 eV": 1.61, "3 eV": 1.56, "3.5 eV": 1.5, "4 eV": 1.41, "4.5 eV": 1.16, "5 eV": 0.28, "5.5 eV": 0.51, "6 eV": 0.57, "6.5 eV": 0.49, "7 eV": 0.43, "7.5 eV": 0.35, "8 eV": 0.03}}, "thermodynamics": {"method": "Our harmonic sums over the modes of cells 1 and 2, in r²SCAN without spin, by our plane-wave PAW DFT code, at constant volume and with no part for electrons or spins.", "known_error": "They weren't checked against measurements. They leave out anharmonicity, expansion, the glass transition and the configurational entropy.", "heat_capacity_j_per_g_k": {"100 K": 0.205, "150 K": 0.261, "200 K": 0.291, "250 K": 0.308, "300 K": 0.318, "400 K": 0.329, "500 K": 0.335, "600 K": 0.338}, "vibrational_entropy_at_300_k_j_per_k_and_mole_of_atoms": 32.9, "zero_point_energy_mev_per_atom": 34.6}, "run_times": ["r²SCAN ground state and Kubo–Greenwood sums in our DFT code, 6 runs (100 atoms): 208 to 245 s each on 16 vCPUs (AMD EPYC).", "r²SCAN relaxation, perturbation theory and Allen–Feldman sums in our DFT code, 2 runs (100 atoms): 826 to 834 s each on 16 vCPUs (AMD EPYC)."]}